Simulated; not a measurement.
{"formula": "NaAgS5", "space_group": "P2/c", "property": "refractive index and optical absorption", "method": {"name": "r²SCAN+rVV10 by independent particles, moved to HSE06's gap, without excitons, local fields, phonons or spin–orbit coupling", "program": "dft", "known_error": "In our tests on 54 crystals with direct gaps over 1.2 eV, it missed the refractive index measured below the gap by 3% on average, while Abbe numbers were about a quarter too high, and absorption near the edge was often only half the measured."}, "notes": ["Local fields, which are strong in a molecule or a molecular ion, would lower the index most along its bonds, and can halve the birefringence.", "The onsets share the error of HSE06's gap. In our tests on 80 compounds of Cu or Ag, HSE06 missed the measured gap by 0.35 eV on average, and was usually too narrow.", "The remaining notes are on the crystal's structure and ground state.", "r²SCAN+rVV10 puts Cu's and Ag's filled d levels too high, so such a compound's gap is typically 0.6 to 1.1 eV too narrow, and can close."], "structure": {"cell": {"a": 8.542, "b": 4.35, "c": 10.455, "beta": 123.36}, "sites": [["Na", "2e", 0, 0.2079, 0.25], ["Ag", "2b", 0.5, 0.5, 0], ["S", "2f", 0.5, 0.8855, 0.25], ["S", "4g", 0.2077, 0.2818, 0.9385], ["S", "4g", 0.2683, 0.1656, 0.1528]], "relaxed_in": "r²SCAN+rVV10", "starting_structure": "a calculated one from the Alexandria database"}, "values": {"refractive_index_at_long_wavelengths": 2.25, "electronic_permittivity": 5.08, "refractive_index_at_589_nm": 2.41, "refractive_index_at_589_nm_by_polarisation": {"along b": 2.22, "at 11° from a": 2.31, "at 44° from c": 2.67}, "birefringence_at_long_wavelengths": 0.355, "birefringence_at_589_nm": 0.456, "abbe_number": null, "onset_of_direct_absorption_at_1_per_μm_eV": 2.38, "onset_above_band_gap_eV": 0.09, "onset_of_direct_absorption_at_10_per_μm_eV": 3.44, "direct_absorption_at_589_nm_per_μm": 0, "efficiency_of_an_ideal_solar_cell_0.5_μm_thick_by_direct_absorption_percent": 13.7}, "ground_state": {"method": "r²SCAN+rVV10", "program": "dft", "energy_above_hull_meV_per_atom": 60, "magnetic_order": "none"}, "notes_on_the_results": {"notes": ["Every transition is moved up by 0.82 eV, which makes the least direct gap 2.33 eV, as in HSE06. The band gap in HSE06 is 2.30 eV, and without phonons nothing is absorbed between the two.", "The transition across r²SCAN+rVV10's least direct gap, at Γ, is weak: its Kane energy 2|p|²/m is 0.52 eV, as a mean over polarisations. The first transition at that point whose mean Kane energy is 1 eV or more lies 2.06 eV higher.", "Some polarisation reaches 1 per μm at 2.34 eV, and at 2.84 eV all of them do, a spread of 0.50 eV. The first polarisation lies at 57° from c and the last at 19° from a, 85° apart.", "Up to 9 eV, the mean ε₂, smoothed by 0.1 eV, has peaks of 5.0 at 4.7 eV and 5.6 at 7.0 eV.", "The mean index rises by 0.1380 from 656 to 486 nm, for an Abbe number of 10.2, which doesn't count, since the crystal absorbs at or near those wavelengths.", "Sunlight (AM1.5G) offers 9.0 mA/cm² above the band gap of 2.30 eV, of which a film 500 nm thick on a mirror, with no reflection at its front, absorbs 7.4. With only the radiative loss of a perfect absorber with that gap, a film's efficiency would be 13.7%."]}, "run_times": {"this_property": ["HSE06 single point with band energies (14 atoms, 50 k-points, bands at 4 k-points): 32 s on 16 vCPUs (Intel Xeon).", "r²SCAN+rVV10 single point with independent-particle optics (14 atoms, 48 k-points, 119 bands, k·p interpolation between the k-points): 71 s on 4 vCPUs (Intel Xeon).", "r²SCAN+rVV10 single point with independent-particle optics (14 atoms, 48 k-points, 1 k-point for the optics, 24 empty bands): 38 s on 4 vCPUs (Intel Xeon).", "Together these used 16 vCPU-minutes."]}}